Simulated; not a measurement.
{"formula": "CaZn2P2", "space_group": "P-3m1", "property": "band gap", "method": {"name": "HSE06, without phonons or spin–orbit coupling, but for the values that name the coupling", "program": "dft", "known_error": "In our tests on 150 semiconductors to which it gave 1 to 4 eV, HSE06 missed the measured gap by 0.3 eV on average, and was up to about 1 eV too narrow in ionic ones."}, "values": {"band_gap_eV": 1.52, "gap_type": "indirect", "valence_top_at": "Γ", "conduction_bottom_at": "M", "least_direct_gap_eV": 1.93, "least_direct_gap_at": "Γ", "band_gap_with_spin_orbit_eV": 1.51}, "structure": {"cell": {"a": 4.014, "c": 6.811}, "sites": [["Ca", "1a", 0, 0, 0], ["Zn", "2d", "1/3", "2/3", 0.3668], ["P", "2d", "1/3", "2/3", 0.7366]], "relaxed_in": "r²SCAN", "starting_structure": "a measured one from the Crystallography Open Database"}, "ground_state": {"method": "r²SCAN", "program": "dft", "energy_above_hull_meV_per_atom": 0, "band_gap_eV": 1.11, "magnetic_order": "none"}, "notes_on_the_results": {"notes": ["The gap with spin–orbit coupling is HSE06's, less the 0.01 eV that the coupling takes from the gap in r²SCAN on this structure."]}, "run_times": {"this_property": ["HSE06 single point with band energies (5 atoms, 196 k-points, bands at 2 k-points): 21 s on 16 vCPUs (Intel Xeon).", "r²SCAN+SOC single point with band energies (5 atoms, 144 k-points, with a search for the band edges): 10 s on 16 vCPUs (AMD EPYC).", "Together these used 8.3 vCPU-minutes.", "Of these, the runs added for a study of the band edges with spin–orbit coupling used 2.7 vCPU-minutes."]}}